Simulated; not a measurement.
{"formula": "Hf2TiNi3PdAs4", "space_group": "Pm", "property": "plasma frequency and Fermi velocity", "method": {"name": "r²SCAN", "program": "The DFT code and BoltzTraP2 26.3.1", "known_error": "In our tests on 28 metals, its plasma frequencies missed the measured ones by 13% in the median and were mostly too high, most of all in the magnets Fe and FeSn, at 1.7 and 2.6 times the measured."}, "notes": ["BoltzTraP2 interpolated the bands from 819 irreducible k-points. The sums over the Fermi surface are at 300 K, without spin–orbit coupling. The plasma frequency is Drude's, unscreened. All electrons are taken to have one mean free path λ, which isn't calculated. Correlations that make electrons heavier are left out."], "caution": "Some of these results are doubtful; see the notes after them.", "values": {"plasma_frequency_eV": 0.89, "rms_fermi_velocity_1e5_m_per_s": 1.96, "resistivity_times_mean_free_path_1e-16_ohm_m2": 130, "lowest_plasma_frequency_eV": 0.48, "highest_plasma_frequency_eV": 1.17, "resistivity_times_mean_free_path_along_best_axis_1e-16_ohm_m2": 73.8, "resistivity_times_mean_free_path_along_worst_axis_1e-16_ohm_m2": 394}, "structure": {"cell": {"a": 6.332, "b": 3.765, "c": 7.29, "beta": 90.88}, "sites": [["Hf", "1a", 0, 0, 0], ["Hf", "1b", 0.0683, 0.5, 0.3729], ["Ti", "1a", 0.509, 0, 0.8646], ["Ni", "1a", 0.3992, 0, 0.241], ["Ni", "1a", 0.9064, 0, 0.6224], ["Ni", "1b", 0.6914, 0.5, 0.1206], ["Pd", "1b", 0.1731, 0.5, 0.7458], ["As", "1a", 0.3246, 0, 0.553], ["As", "1a", 0.7665, 0, 0.3155], ["As", "1b", 0.3127, 0.5, 0.0677], ["As", "1b", 0.767, 0.5, 0.7882]], "relaxed_in": "r²SCAN", "starting_structure": "a calculated one from the Open Quantum Materials Database"}, "ground_state": {"method": "r²SCAN", "program": "dft", "energy_above_hull_meV_per_atom": 24, "magnetic_order": "none"}, "notes_on_the_results": {"notes": ["The plasma frequency is 1.17 eV along b, 0.88 at 14° from the normal to the ab plane and 0.48 at 14° from a, with a root mean square of 0.89. On their own k-mesh, these sums have 0.12 states per eV and atom at the Fermi level.", "The resistivity times λ is 73.8 × 10⁻¹⁶ Ω m² along b, 143 at 14° from the normal to the ab plane and 394 at 14° from a, with a harmonic mean of 130.", "In this method it has few carriers, whose number rests on a slight overlap of the bands, so these figures are only rough."]}, "run_times": {"this_property": ["r²SCAN single point with band energies, 5 runs (11 atoms, 270 k-points): from 26 s (bands at 124 k-points) to 61 s (bands at 819 k-points) on 16 vCPUs, summing to 3.1 min.", "BoltzTraP2, band interpolation and Boltzmann transport, 3 runs (11 atoms, 5 bands): from 3 s (124 irreducible k-points) to 5 s (819 irreducible k-points) on 4 vCPUs (AMD EPYC), summing to 11 s.", "Together these used 50 vCPU-minutes."]}}